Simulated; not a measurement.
{"formula": "NiIr2Pt", "space_group": "P4mm", "property": "magnetic moments under pressure", "method": {"name": "r²SCAN, from cells of slightly less and more volume with the shape and atoms relaxed, at 0 K", "program": "dft", "known_error": "In our tests of r²SCAN on three strongly magnetic metals, the net moment's fall with pressure was within 12% of the measured one in two of them, but three times too small in YFe₂, and in 29 crystals whose d ln m/d ln V was 1 or more, another meta-GGA found no magnetic order in half, and typically differed by a factor of two in the rest."}, "notes": ["The values leave out spin–orbit coupling."], "caution": "Some of these results are doubtful; see the notes after them.", "structure": {"cell": {"a": 2.714, "c": 7.393}, "sites": [["Ni", "1a", 0, 0, 0], ["Ir", "1a", 0, 0, 0.4843], ["Ir", "1b", 0.5, 0.5, 0.2335], ["Pt", "1b", 0.5, 0.5, 0.7568]], "relaxed_in": "r²SCAN", "starting_structure": "a calculated one from the Alexandria database"}, "values": {"log_moment_slope_with_log_volume": null, "hydrostatic_bulk_modulus_GPa": 275}, "ground_state": {"method": "r²SCAN", "program": "dft", "energy_above_hull_meV_per_atom": 64, "magnetic_order": "antiferromagnetic", "kind_of_order_is_decided_in_this_method": false}, "notes_on_the_results": {"notes": ["With 2% less and more volume (steps of 0.02 in ln V), and the shape and atoms relaxed, in the same magnetic order, the pressure changes by +5.72 and −5.27 GPa, which is a bulk modulus of 275 GPa. Each 1% of volume changes a by 0.26% and c by 0.48%.", "The integral of the spin density's size, which is 0.23 μB per atom, changes by −39.81% when squeezed and by +22.21% when stretched. Those make no single slope, as where the spin state changes. The squeezed side alone gives a d ln m/d ln V of 19.90 and the stretched side 11.11, and neither counts as a result.", "The remaining notes are on the crystal's structure and ground state.", "The magnetic order is undecided, since the lowest states are too close to rank with confidence. DFT often gives a metal weak moments that the real one lacks, so this one's may not be real."]}, "run_times": {"this_property": ["r²SCAN relaxation in a fixed cell, 9 runs (8 atoms, 810 k-points, spin-polarised): from 20 s to 73 s (both of those: 4 steps) on 16 vCPUs, summing to 6.0 min."]}}